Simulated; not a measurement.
{"formula": "Ca11Si9As16", "space_group": "P1", "property": "electric field gradients and quadrupole couplings", "method": {"name": "r²SCAN", "program": "dft", "known_error": "In our tests on 74 crystals, 83 quadrupole couplings of various elements lay typically 10% from the measured ones, and within 25% four times in five, though small ones can be far off."}, "notes": ["The gradients are for atoms at rest. Vzz is the tensor's principal value of largest size. A coupling is the size of eQVzz/h, for the isotope's tabulated quadrupole moment Q (Stone, IAEA, INDC(NDS)-0833, 2021). A site's number counts its element's sites in the structure's order."], "caution": "Some of these results are doubtful; see the notes after them.", "values": {"sites": {"Ca1": {"Vzz_1e21_V_per_m2": -1.94, "asymmetry": 0.2, "isotope": "43Ca", "quadrupole_coupling_size_MHz": 1.91, "highest_NQR_line_MHz": 0.407}, "Ca2": {"Vzz_1e21_V_per_m2": 2.61, "asymmetry": 0.1, "isotope": "43Ca", "quadrupole_coupling_size_MHz": 2.57, "highest_NQR_line_MHz": 0.551}, "Ca3": {"Vzz_1e21_V_per_m2": 2.73, "asymmetry": 0.45, "isotope": "43Ca", "quadrupole_coupling_size_MHz": 2.69, "highest_NQR_line_MHz": 0.564}, "Ca4": {"Vzz_1e21_V_per_m2": -1.45, "asymmetry": 0.83, "isotope": "43Ca", "quadrupole_coupling_size_MHz": 1.43, "highest_NQR_line_MHz": 0.285}, "Ca5": {"Vzz_1e21_V_per_m2": -2.01, "asymmetry": 0.26, "isotope": "43Ca", "quadrupole_coupling_size_MHz": 1.99, "highest_NQR_line_MHz": 0.423}, "Ca6": {"Vzz_1e21_V_per_m2": -2.42, "asymmetry": 0.71, "isotope": "43Ca", "quadrupole_coupling_size_MHz": 2.39, "highest_NQR_line_MHz": 0.484}, "Ca7": {"Vzz_1e21_V_per_m2": -2.52, "asymmetry": 0.75, "isotope": "43Ca", "quadrupole_coupling_size_MHz": 2.49, "highest_NQR_line_MHz": 0.502}, "Ca8": {"Vzz_1e21_V_per_m2": 2.59, "asymmetry": 0.17, "isotope": "43Ca", "quadrupole_coupling_size_MHz": 2.55, "highest_NQR_line_MHz": 0.546}, "Ca9": {"Vzz_1e21_V_per_m2": -1.77, "asymmetry": 0.56, "isotope": "43Ca", "quadrupole_coupling_size_MHz": 1.75, "highest_NQR_line_MHz": 0.363}, "Ca10": {"Vzz_1e21_V_per_m2": -1.77, "asymmetry": 0.73, "isotope": "43Ca", "quadrupole_coupling_size_MHz": 1.75, "highest_NQR_line_MHz": 0.353}, "Ca11": {"Vzz_1e21_V_per_m2": -1.83, "asymmetry": 0.35, "isotope": "43Ca", "quadrupole_coupling_size_MHz": 1.81, "highest_NQR_line_MHz": 0.383}, "Si1": {"Vzz_1e21_V_per_m2": -2.91, "asymmetry": 0.9}, "Si2": {"Vzz_1e21_V_per_m2": -3.09, "asymmetry": 0.16}, "Si3": {"Vzz_1e21_V_per_m2": -2.27, "asymmetry": 0.48}, "Si4": {"Vzz_1e21_V_per_m2": 2.43, "asymmetry": 0.94}, "Si5": {"Vzz_1e21_V_per_m2": 3.47, "asymmetry": 0.89}, "Si6": {"Vzz_1e21_V_per_m2": -3.01, "asymmetry": 0.15}, "Si7": {"Vzz_1e21_V_per_m2": -2.83, "asymmetry": 0.43}, "Si8": {"Vzz_1e21_V_per_m2": 2.39, "asymmetry": 0.87}, "Si9": {"Vzz_1e21_V_per_m2": -2.96, "asymmetry": 0.89}, "As1": {"Vzz_1e21_V_per_m2": -9.59, "asymmetry": 0.34, "Vzz_axis": "at 76° to its shortest bond (to Si)", "isotope": "75As", "quadrupole_coupling_size_MHz": 72.1, "highest_NQR_line_MHz": 36.7}, "As2": {"Vzz_1e21_V_per_m2": -19.9, "asymmetry": 0.74, "Vzz_axis": "at 90° to its shortest bond (to Si)", "isotope": "75As", "quadrupole_coupling_size_MHz": 150, "highest_NQR_line_MHz": 81.6}, "As3": {"Vzz_1e21_V_per_m2": -15.2, "asymmetry": 0.91, "Vzz_axis": "at 86° to its shortest bond (to Si)", "isotope": "75As", "quadrupole_coupling_size_MHz": 115, "highest_NQR_line_MHz": 64.7}, "As4": {"Vzz_1e21_V_per_m2": 17.9, "asymmetry": 0.14, "Vzz_axis": "towards a neighbouring Si", "isotope": "75As", "quadrupole_coupling_size_MHz": 135, "highest_NQR_line_MHz": 67.6}, "As5": {"Vzz_1e21_V_per_m2": 17.7, "asymmetry": 0.03, "Vzz_axis": "towards a neighbouring Si", "isotope": "75As", "quadrupole_coupling_size_MHz": 133, "highest_NQR_line_MHz": 66.6}, "As6": {"Vzz_1e21_V_per_m2": 16.5, "asymmetry": 0.2, "Vzz_axis": "towards a neighbouring Si", "isotope": "75As", "quadrupole_coupling_size_MHz": 124, "highest_NQR_line_MHz": 62.5}, "As7": {"Vzz_1e21_V_per_m2": -18.6, "asymmetry": 0.57, "Vzz_axis": "at 85° to its shortest bond (to Si)", "isotope": "75As", "quadrupole_coupling_size_MHz": 140, "highest_NQR_line_MHz": 73.7}, "As8": {"Vzz_1e21_V_per_m2": -17.0, "asymmetry": 0.48, "Vzz_axis": "at 88° to its shortest bond (to Si)", "isotope": "75As", "quadrupole_coupling_size_MHz": 128, "highest_NQR_line_MHz": 66.3}, "As9": {"Vzz_1e21_V_per_m2": -18.4, "asymmetry": 0.47, "Vzz_axis": "at 82° to its shortest bond (to Si)", "isotope": "75As", "quadrupole_coupling_size_MHz": 139, "highest_NQR_line_MHz": 71.8}, "As10": {"Vzz_1e21_V_per_m2": -16.5, "asymmetry": 0.72, "Vzz_axis": "at 83° to its shortest bond (to Si)", "isotope": "75As", "quadrupole_coupling_size_MHz": 124, "highest_NQR_line_MHz": 67.1}, "As11": {"Vzz_1e21_V_per_m2": 17.3, "asymmetry": 0.07, "Vzz_axis": "towards a neighbouring Si", "isotope": "75As", "quadrupole_coupling_size_MHz": 130, "highest_NQR_line_MHz": 65.0}, "As12": {"Vzz_1e21_V_per_m2": 17.9, "asymmetry": 0.05, "Vzz_axis": "towards a neighbouring Si", "isotope": "75As", "quadrupole_coupling_size_MHz": 134, "highest_NQR_line_MHz": 67.2}, "As13": {"Vzz_1e21_V_per_m2": 16.8, "asymmetry": 0.49, "Vzz_axis": "at 12° to its shortest bond (to Si)", "isotope": "75As", "quadrupole_coupling_size_MHz": 127, "highest_NQR_line_MHz": 65.9}, "As14": {"Vzz_1e21_V_per_m2": 17.0, "asymmetry": 0.2, "Vzz_axis": "towards a neighbouring Si", "isotope": "75As", "quadrupole_coupling_size_MHz": 128, "highest_NQR_line_MHz": 64.4}, "As15": {"Vzz_1e21_V_per_m2": -18.6, "asymmetry": 0.57, "Vzz_axis": "at 85° to its shortest bond (to Si)", "isotope": "75As", "quadrupole_coupling_size_MHz": 140, "highest_NQR_line_MHz": 73.4}, "As16": {"Vzz_1e21_V_per_m2": -17.2, "asymmetry": 0.49, "Vzz_axis": "at 88° to its shortest bond (to Si)", "isotope": "75As", "quadrupole_coupling_size_MHz": 129, "highest_NQR_line_MHz": 67.2}}}, "structure": {"cell": {"a": 7.119, "b": 7.287, "c": 17.576, "alpha": 90.28, "beta": 89.71, "gamma": 111.42}, "sites": [["Ca", "1a", 0, 0, 0], ["Ca", "1a", -0.002, 0.9667, 0.2577], ["Ca", "1a", 0.4799, 0.5253, 0.7551], ["Ca", "1a", 0.479, 0.4906, 0.5049], ["Ca", "1a", 0.4856, 0.4838, -0.0008], ["Ca", "1a", 0.4926, 0.0066, 0.8795], ["Ca", "1a", 0.4966, 0.0033, 0.3809], ["Ca", "1a", 0.4995, 0.965, 0.1242], ["Ca", "1a", 0.9761, 0.4883, 0.8782], ["Ca", "1a", 0.9818, 0.4852, 0.3825], ["Ca", "1a", 0.9921, 0.0161, 0.5017], ["Si", "1a", 0.0163, 0.9585, 0.8087], ["Si", "1a", 0.0665, 0.4316, 0.1811], ["Si", "1a", 0.4155, 0.0715, 0.6808], ["Si", "1a", 0.4571, 0.5349, 0.3124], ["Si", "1a", 0.5308, 0.971, 0.57], ["Si", "1a", 0.5665, 0.4316, 0.2006], ["Si", "1a", 0.9154, 0.0759, 0.6997], ["Si", "1a", 0.9581, 0.5338, 0.0695], ["Si", "1a", 0.9911, 0.5994, 0.6212], ["As", "1a", 0.202, 0.7807, 0.7432], ["As", "1a", 0.2224, 0.26, 0.6373], ["As", "1a", 0.2324, 0.7518, 0.5124], ["As", "1a", 0.232, 0.2409, 0.872], ["As", "1a", 0.2363, 0.7366, 0.0009], ["As", "1a", 0.2448, 0.2507, 0.3741], ["As", "1a", 0.2588, 0.2427, 0.1381], ["As", "1a", 0.2628, 0.7085, 0.255], ["As", "1a", 0.725, 0.7875, 0.6295], ["As", "1a", 0.7189, 0.2535, 0.7451], ["As", "1a", 0.7314, 0.7403, 0.3815], ["As", "1a", 0.7405, 0.7539, 0.8782], ["As", "1a", 0.7348, 0.2501, 0.5071], ["As", "1a", 0.7467, 0.2477, 0.0082], ["As", "1a", 0.7578, 0.2435, 0.2438], ["As", "1a", 0.7641, 0.708, 0.1278]], "relaxed_in": "r²SCAN", "starting_structure": "a calculated one from the Materials Project"}, "ground_state": {"method": "r²SCAN", "program": "dft", "energy_above_hull_meV_per_atom": 53, "magnetic_order": "none"}, "notes_on_the_results": {"notes": ["By Löwdin's projections, As15's p orbital along the axis of Vzz holds 1.56 electrons, and the two across it 1.19 each on average; As2's p orbital along the axis of Vzz holds 1.55 electrons, and the two across it 1.16 each on average; As7's p orbital along the axis of Vzz holds 1.56 electrons, and the two across it 1.19 each on average. These counts move charge from anions to cations, so they compare only between sites with like neighbours, and to about 0.03 electron. In our tests such counts followed large changes of a gradient, but not always those of about 10%.", "Where the asymmetry is near 1, Vzz's sign and axis say little.", "The remaining notes are on the crystal's structure and ground state.", "The crystal's relaxation moved far from the starting structure.", "At its size, the gap in r²SCAN is typically 20 to 40% too narrow, by our tests, and can be under half the real one."]}, "run_times": {"this_property": ["r²SCAN single point with electric field gradients (36 atoms, 50 k-points): 2.0 min on 16 vCPUs (Intel Xeon).", "r²SCAN single point (36 atoms, 50 k-points): 2.8 min on 16 vCPUs (Intel Xeon).", "Together these used 77 vCPU-minutes."]}}